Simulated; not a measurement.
{"series": "Ions by the loss of I from GaF₃₋ₙIₙ, in the gas", "what_changes": "the number of F ligands that I replaces, n", "about": "These values are gathered from the members' own records, and the series may have further members that aren't given here. A pair of members is compared in the methods that have both. The methods disagree on it if two put it in opposite orders, each by more than any stated margin, and it's otherwise too close to tell if one is within that margin. Signs are counted likewise. A percentage is null where the mean size is within the margin. Agreement between methods doesn't show that they're right.", "quantities": [{"quantity": "the threshold at 0 K of dissociative attachment, with the electron on what is lost, in eV", "methods_and_checks": ["A threshold is the least energy that an electron has to bring for the parts at rest, with no barrier or resonance calculated, and a negative one means that the step gives out energy. Single points in PySCF, in a triple-zeta basis with diffuse functions (quadruple zeta for CCSD(T)), on ωB97X-D3(BJ) structures, with a shared spin–orbit shift and, unless the value is vertical, zero-point energy. A member may never have been made. Each ion has the lowest form that any start reached. Other isomers weren't searched for, and may lie lower. Thresholds of attachment aren't checked against measurements."], "members": [{"member": "e⁻ + GaF2I → GaF2 + I⁻", "ωB97M-V": -0.1, "PBE0-D3(BJ)": -0.05, "r²SCAN-D4": -0.1, "B2GP-PLYP-D3(BJ)": 0.05, "CCSD(T)": 0.01}, {"member": "e⁻ + GaFI2 → GaFI + I⁻", "ωB97M-V": -0.2, "PBE0-D3(BJ)": -0.15, "r²SCAN-D4": -0.2, "B2GP-PLYP-D3(BJ)": -0.05, "CCSD(T)": -0.1}, {"member": "e⁻ + GaI3 → GaI2 + I⁻", "ωB97M-V": -0.25, "PBE0-D3(BJ)": -0.2, "r²SCAN-D4": -0.27, "B2GP-PLYP-D3(BJ)": -0.1, "CCSD(T)": -0.17}], "agreement": {"margin": 0.05, "all methods": {"on_each_member's_sign": {"agree": 1, "disagree": 0, "too_close_to_tell": 2}, "on_each_pair's_order": {"agree": 2, "disagree": 0, "too_close_to_tell": 1}}, "PBE0-D3(BJ) against ωB97M-V": {"on_each_member's_sign": {"agree": 2, "disagree": 0, "too_close_to_tell": 1}, "on_each_pair's_order": {"agree": 2, "disagree": 0, "too_close_to_tell": 1}, "mean_difference": 0.05, "mean_absolute_difference_as_percent_of_the_mean_size": 27.3, "mean_absolute_difference_in_changes_between_members_as_percent_of_their_mean_size": 0.0}, "r²SCAN-D4 against ωB97M-V": {"on_each_member's_sign": {"agree": 3, "disagree": 0}, "on_each_pair's_order": {"agree": 2, "disagree": 0, "too_close_to_tell": 1}, "mean_difference": -0.00667, "mean_absolute_difference_as_percent_of_the_mean_size": 3.6, "mean_absolute_difference_in_changes_between_members_as_percent_of_their_mean_size": 13.3}, "B2GP-PLYP-D3(BJ) against ωB97M-V": {"on_each_member's_sign": {"agree": 1, "disagree": 0, "too_close_to_tell": 2}, "on_each_pair's_order": {"agree": 2, "disagree": 0, "too_close_to_tell": 1}, "mean_difference": 0.15, "mean_absolute_difference_as_percent_of_the_mean_size": 81.8, "mean_absolute_difference_in_changes_between_members_as_percent_of_their_mean_size": 0.0}, "CCSD(T) against ωB97M-V": {"on_each_member's_sign": {"agree": 2, "disagree": 0, "too_close_to_tell": 1}, "on_each_pair's_order": {"agree": 2, "disagree": 0, "too_close_to_tell": 1}, "mean_difference": 0.0967, "mean_absolute_difference_as_percent_of_the_mean_size": 52.7, "mean_absolute_difference_in_changes_between_members_as_percent_of_their_mean_size": 20.0}}}, {"quantity": "the threshold at 0 K of dissociative ionisation, in eV", "methods_and_checks": ["A threshold is the least energy that an electron has to bring for the parts at rest, with no barrier or resonance calculated, and a negative one means that the step gives out energy. Single points in PySCF, in a triple-zeta basis with diffuse functions (quadruple zeta for CCSD(T)), on ωB97X-D3(BJ) structures, with a shared spin–orbit shift and, unless the value is vertical, zero-point energy. A member may never have been made. Each ion has the lowest form that any start reached. Other isomers weren't searched for, and may lie lower. The check that follows covers only the members that are marked as within it. On 16 measured thresholds of dissociative ionisation (of halomethanes, three hydrides and three carbonyls), ωB97M-V is off by a mean of 0.25 eV (2.1%), which passes the limit of 3% that was set beforehand, as do its trends."], "members": [{"member": "e⁻ + GaF2I → GaF2⁺ + I + 2 e⁻", "ωB97M-V": 12.09, "PBE0-D3(BJ)": 12.22, "r²SCAN-D4": 12.29, "B2GP-PLYP-D3(BJ)": 12.2, "CCSD(T)": 12.18}, {"member": "e⁻ + GaFI2 → GaFI⁺ + I + 2 e⁻", "ωB97M-V": 10.85, "PBE0-D3(BJ)": 10.98, "r²SCAN-D4": 11.05, "B2GP-PLYP-D3(BJ)": 10.93, "CCSD(T)": 10.9}, {"member": "e⁻ + GaI3 → GaI2⁺ + I + 2 e⁻", "ωB97M-V": 10.1, "PBE0-D3(BJ)": 10.2, "r²SCAN-D4": 10.23, "B2GP-PLYP-D3(BJ)": 10.13, "CCSD(T)": 10.1}], "agreement": {"margin": 0.05, "all methods": {"on_each_member's_sign": {"agree": 3, "disagree": 0}, "on_each_pair's_order": {"agree": 3, "disagree": 0}}, "PBE0-D3(BJ) against ωB97M-V": {"on_each_member's_sign": {"agree": 3, "disagree": 0}, "on_each_pair's_order": {"agree": 3, "disagree": 0}, "mean_difference": 0.12, "mean_absolute_difference_as_percent_of_the_mean_size": 1.1, "mean_absolute_difference_in_changes_between_members_as_percent_of_their_mean_size": 1.5}, "r²SCAN-D4 against ωB97M-V": {"on_each_member's_sign": {"agree": 3, "disagree": 0}, "on_each_pair's_order": {"agree": 3, "disagree": 0}, "mean_difference": 0.177, "mean_absolute_difference_as_percent_of_the_mean_size": 1.6, "mean_absolute_difference_in_changes_between_members_as_percent_of_their_mean_size": 3.5}, "B2GP-PLYP-D3(BJ) against ωB97M-V": {"on_each_member's_sign": {"agree": 3, "disagree": 0}, "on_each_pair's_order": {"agree": 3, "disagree": 0}, "mean_difference": 0.0733, "mean_absolute_difference_as_percent_of_the_mean_size": 0.7, "mean_absolute_difference_in_changes_between_members_as_percent_of_their_mean_size": 4.0}, "CCSD(T) against ωB97M-V": {"on_each_member's_sign": {"agree": 3, "disagree": 0}, "on_each_pair's_order": {"agree": 3, "disagree": 0}, "mean_difference": 0.0467, "mean_absolute_difference_as_percent_of_the_mean_size": 0.4, "mean_absolute_difference_in_changes_between_members_as_percent_of_their_mean_size": 4.5}}}, {"quantity": "the threshold at 0 K of dissociative attachment, with the electron on what remains, in eV", "methods_and_checks": ["A threshold is the least energy that an electron has to bring for the parts at rest, with no barrier or resonance calculated, and a negative one means that the step gives out energy. Single points in PySCF, in a triple-zeta basis with diffuse functions (quadruple zeta for CCSD(T)), on ωB97X-D3(BJ) structures, with a shared spin–orbit shift and, unless the value is vertical, zero-point energy. A member may never have been made. Each ion has the lowest form that any start reached. Other isomers weren't searched for, and may lie lower. Thresholds of attachment aren't checked against measurements."], "members": [{"member": "e⁻ + GaF2I → GaF2⁻ + I", "ωB97M-V": -0.1, "PBE0-D3(BJ)": 0.13, "r²SCAN-D4": 0.14, "B2GP-PLYP-D3(BJ)": 0.13, "CCSD(T)": 0.05}, {"member": "e⁻ + GaFI2 → GaFI⁻ + I", "ωB97M-V": -0.4, "PBE0-D3(BJ)": -0.16, "r²SCAN-D4": -0.14, "B2GP-PLYP-D3(BJ)": -0.14, "CCSD(T)": -0.26}, {"member": "e⁻ + GaI3 → GaI2⁻ + I", "ωB97M-V": -0.54, "PBE0-D3(BJ)": -0.3, "r²SCAN-D4": -0.29, "B2GP-PLYP-D3(BJ)": -0.27, "CCSD(T)": -0.42}], "agreement": {"margin": 0.05, "all methods": {"on_each_member's_sign": {"agree": 2, "disagree": 1}, "on_each_pair's_order": {"agree": 3, "disagree": 0}}, "PBE0-D3(BJ) against ωB97M-V": {"on_each_member's_sign": {"agree": 2, "disagree": 1}, "on_each_pair's_order": {"agree": 3, "disagree": 0}, "mean_difference": 0.237, "mean_absolute_difference_as_percent_of_the_mean_size": 68.3, "mean_absolute_difference_in_changes_between_members_as_percent_of_their_mean_size": 2.3}, "r²SCAN-D4 against ωB97M-V": {"on_each_member's_sign": {"agree": 2, "disagree": 1}, "on_each_pair's_order": {"agree": 3, "disagree": 0}, "mean_difference": 0.25, "mean_absolute_difference_as_percent_of_the_mean_size": 72.1, "mean_absolute_difference_in_changes_between_members_as_percent_of_their_mean_size": 4.5}, "B2GP-PLYP-D3(BJ) against ωB97M-V": {"on_each_member's_sign": {"agree": 2, "disagree": 1}, "on_each_pair's_order": {"agree": 3, "disagree": 0}, "mean_difference": 0.253, "mean_absolute_difference_as_percent_of_the_mean_size": 73.1, "mean_absolute_difference_in_changes_between_members_as_percent_of_their_mean_size": 9.1}, "CCSD(T) against ωB97M-V": {"on_each_member's_sign": {"agree": 2, "disagree": 0, "too_close_to_tell": 1}, "on_each_pair's_order": {"agree": 3, "disagree": 0}, "mean_difference": 0.137, "mean_absolute_difference_as_percent_of_the_mean_size": 39.4, "mean_absolute_difference_in_changes_between_members_as_percent_of_their_mean_size": 6.8}}}]}